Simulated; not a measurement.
{"formula": "SiC", "space_group": "P3m1", "property": "point defect", "of": {"defect": "P on Si's site", "site": ["Si", "1c", "2/3", "1/3", 0.7]}, "method": {"name": "r²SCAN supercell at one k-point, searched from several starting structures in PBEsol, corrected for its size, and set against HSE06's band edges", "program": "VASP 6.6.1, with our DFT code for the band edges and the permittivity, and pydefect 0.10.1 for the correction", "known_error": "Twenty donors' levels were 0.15 eV from measured ones on average, but the seven deeper than 0.1 eV were 0.4 off and the worst 1.4; formation energies were 0.5 eV off for Schottky and Frenkel pairs, nearly all in halides, and a like calculation of neutral oxygen vacancies was 0.8 eV off."}, "notes": ["The remaining notes are on the crystal's structure and ground state.", "The gap in r²SCAN is typically 20 to 30% too narrow, by our tests."], "caution": "Some of these results are doubtful; see the notes after them.", "structure": {"cell": {"a": 3.078, "c": 25.182}, "sites": [["Si", "1a", 0, 0, 0], ["Si", "1a", 0, 0, 0.2001], ["Si", "1a", 0, 0, 0.4001], ["Si", "1a", 0, 0, 0.6002], ["Si", "1b", "1/3", "2/3", 0.1001], ["Si", "1b", "1/3", "2/3", 0.5002], ["Si", "1b", "1/3", "2/3", 0.8001], ["Si", "1c", "2/3", "1/3", 0.3001], ["Si", "1c", "2/3", "1/3", 0.7], ["Si", "1c", "2/3", "1/3", 0.9001], ["C", "1a", 0, 0, 0.075], ["C", "1a", 0, 0, 0.275], ["C", "1a", 0, 0, 0.4751], ["C", "1a", 0, 0, 0.6752], ["C", "1b", "1/3", "2/3", 0.1753], ["C", "1b", "1/3", "2/3", 0.5754], ["C", "1b", "1/3", "2/3", 0.8753], ["C", "1c", "2/3", "1/3", 0.3753], ["C", "1c", "2/3", "1/3", 0.775], ["C", "1c", "2/3", "1/3", 0.9751]], "relaxed_in": "r²SCAN", "starting_structure": "a measured one from the Crystallography Open Database"}, "values": {"host_band_gap_eV": 2.9, "stable_charges": [1, 0], "transition_levels": [{"charges": "+1/0", "above_valence_band_eV": 2.84, "below_conduction_band_eV": 0.06, "kind": "shallow donor"}], "formation_energy_with_fermi_level_at_valence_band_top_eV": {"+1": -1.37, "0": 1.47}, "formation_energy_with_fermi_level_in_mid_gap_eV": 0.08, "growth_for_these_energies": {"favours_the_defect": "most", "chemical_potentials_from_elements_at_0_K_eV": {"P": 0.0, "Si": -0.6}, "in_equilibrium_with": ["elemental C", "elemental P"]}}, "measured": ["Measured on SiC (4H, P63mc): defect level below the conduction band 60 meV (for P, donor, hexagonal Si site).", "Measured on SiC (6H, P63mc): defect level below the conduction band 80 meV (for P, donor, hexagonal site).", "Measured on SiC (4H, P63mc): defect level below the conduction band 60 meV (for P, donor, hexagonal site).", "Measured on SiC (phase not stated): defect level below the conduction band 120 meV, or 0.12 eV (for P, donor, cubic site).", "Measured on SiC (4H, P63mc): defect level below the conduction band 93 meV (for P, donor, deeper of two levels).", "Measured on SiC (4H, P63mc): defect level below the conduction band 93 meV (for P, donor)."], "ground_state": {"method": "r²SCAN", "program": "our DFT code", "energy_above_hull_meV_per_atom": 0, "magnetic_order": "none"}, "notes_on_the_results": {"notes": ["Charges from +1 to −1 were calculated, in a supercell of 180 atoms whose images lie 9.2 Å apart. There, at one mean-value k-point, away from Γ, VASP relaxed twelve defect structures with PBEsol, and then, with r²SCAN, the best at each charge that the defect held. A relaxation stops, often at its first step in the second functional, once it is predicted to gain under 4 meV more in the first or 8 meV in the second, and that gain is counted. One that runs out of steps may have up to 50 meV left. The size correction (after Kumagai and Oba) uses a static permittivity of 9.8 to 10.3 by axis. Of three sites it is on the one that is lowest at a charge of +1, by 0.01 and 0.09 eV in PBEsol. Its other charges were started only there, and on another site its levels may differ. Of the ten sites that Si has, only three were calculated.", "Aligned by the mean electrostatic potential, HSE06's valence-band top lies 0.49 eV below r²SCAN's, and its conduction-band bottom 0.03 eV above r²SCAN's, whose gap is 2.38 eV with the supercell's settings. Unless it is said below, a deep level stays put while those edges move, so its depth changes by that edge's shift.", "The level (+1/0) is shallow: no deeper state of its electron was found by a search that began in PBEsol, and a hydrogen-like model with a calculated band mass of 0.47 free-electron masses binds it by roughly 0.065 eV.", "At a charge of +1, it has 4 C at 1.82 Å, where Si had 4 C at 1.89 Å.", "At a charge of −1 the extra electrons spread widely from each of the search's usual starting structures that settled in PBEsol, whose conduction band lies too low. So four distorted starting structures were relaxed again at a k-point where that band lies 0.38 eV higher. None gave a settled structure with those electrons localised in the gap. A DX centre isn't ruled out.", "With the Fermi level at the valence-band top, the formation energy is 4.87 eV at a charge of −1. By these runs that charge is never stable, and in a larger cell the defect may not keep it.", "With the Fermi level less than 1.37 eV above the valence-band top its energy is below zero, so it would form until it had pushed the Fermi level back.", "Only the nearest neighbours are listed, so longer bonds may be left out. HSE06 often makes so wide a gap too narrow, by a few tenths of an eV or, in the widest, by over 2 eV, so levels may lie further from one edge or both than is given, and one just inside the true gap may be missed. The edges' error also passes into the formation energies of charged states, and of those with a shallow or localised carrier.", "The remaining notes are on the crystal's structure and ground state.", "Another structure of this formula is level with the crystal within the error of its estimate. The estimate rests on a stored DFT result in VASP's r²SCAN, shifted by a fit to the scale of our DFT code's r²SCAN. Only the shift depends on a structure that a learned potential relaxed."]}, "run_times": {"this_property": ["Our DFT code, r²SCAN single point (20 atoms, 64 k-points): 9 s on 4 vCPUs (AMD EPYC 7R13).", "Our DFT code, HSE06 single point (20 atoms, 64 k-points): 28 s on 16 vCPUs (AMD EPYC).", "Our DFT code, r²SCAN single point with band energies (20 atoms, 144 k-points, bands at 4 k-points): 10 s on 4 vCPUs (Intel Xeon 6975P-C).", "Our DFT code, r²SCAN DFPT Γ-point phonons, permittivity and Born charges with their ground state (20 atoms, 64 k-points, further k-points of its own for the field's response): 5 s on one H100 GPU.", "pydefect, finite-size charge corrections, 12 runs: 3 to 4 s each on 4 vCPUs (AMD EPYC), summing to 47 s.", "Its runs, timed or not, include those on the perfect crystal, and any on an element, but not those behind its hull of competing phases."]}}